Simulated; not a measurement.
{"formula": "CaPd(BO3)2", "space_group": "R-3", "property": "refractive index and optical absorption", "method": {"name": "r²SCAN by independent particles, moved to HSE06's gap, without excitons, local fields, phonons or spin–orbit coupling", "program": "dft", "known_error": "In our tests on 54 crystals with direct gaps over 1.2 eV, it missed the refractive index measured below the gap by 3% on average, while Abbe numbers were about a quarter too high, and absorption near the edge was often only half the measured."}, "notes": ["If this gap lies between the filled and the empty d levels of Pd, excitations within that shell can absorb light far below it.", "The onsets share the error of HSE06's gap. We have no test on such crystals, and in our tests on nine compounds of Pd, Pt or Ir without moments, none an oxide, fluoride or chloride, HSE06 missed the measured gap by 0.3 eV on average, either way.", "Coordinates of k are in the reciprocal axes of the conventional cell.", "The remaining notes are on the crystal's structure and ground state.", "In our tests on compounds of Rh, Ir, Pd, Pt or Au with oxygen or a halogen, the gap in r²SCAN was typically 30 to 50% narrower than HSE06's, which may itself be too wide."], "values": {"refractive_index_at_long_wavelengths": 2.19, "electronic_permittivity": 4.8, "refractive_index_at_589_nm": 2.33, "refractive_index_at_589_nm_by_polarisation": {"across c": 2.45, "along c": 2.08}, "birefringence_at_long_wavelengths": 0.294, "birefringence_at_589_nm": 0.372, "abbe_number": 10, "onset_of_direct_absorption_at_1_per_μm_eV": 3.55, "onset_above_band_gap_eV": 0.12, "onset_of_direct_absorption_at_10_per_μm_eV": 3.61, "direct_absorption_at_589_nm_per_μm": 0, "efficiency_of_an_ideal_solar_cell_0.5_μm_thick_by_direct_absorption_percent": 1.0}, "structure": {"cell": {"a": 4.777, "c": 16.016}, "sites": [["Ca", "3a", 0, 0, 0], ["Pd", "3b", 0, 0, 0.5], ["B", "6c", 0, 0, 0.2341], ["O", "18f", 0.0274, 0.2999, 0.2393]], "relaxed_in": "r²SCAN", "starting_structure": "a calculated one from the Open Quantum Materials Database"}, "ground_state": {"method": "r²SCAN", "program": "dft", "energy_above_hull_meV_per_atom": 20, "magnetic_order": "none"}, "notes_on_the_results": {"notes": ["Every transition is moved up by 1.26 eV, which makes the least direct gap 3.55 eV, as in HSE06. The band gap in HSE06 is 3.43 eV, and without phonons nothing is absorbed between the two.", "The transition across r²SCAN's least direct gap, at a point near k = (0.14, 0.38, 1.05), is weak: its Kane energy 2|p|²/m is 0.15 eV, as a mean over polarisations (0.12 across c and 0.21 along c). No transition at that point up to 3.0 eV higher has a mean Kane energy of 1 eV. But absorption is strong just above that gap, so the transition across the least direct gap doesn't describe the edge.", "Up to 11 eV, the mean ε₂, smoothed, has peaks of 10 at 4.0 eV, 6.0 at 5.2 eV, 1.4 at 8.2 eV and 2.2 at 9.1 eV."]}, "run_times": {"this_property": ["HSE06 single point with band energies (10 atoms, 98 k-points, bands at 5 k-points): 14 s on 16 vCPUs (AMD EPYC).", "r²SCAN single point with independent-particle optics, 2 runs (10 atoms, 196 k-points): 10 s (1 k-point for the optics, 24 empty bands) and 97 s (36 empty bands) on 4 vCPUs (AMD EPYC).", "Together these used 11 vCPU-minutes."]}}